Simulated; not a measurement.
{"title": "HF breaking the Si–Si back bond of (*Si)₂(*SiH)SiF, on Si(100)-(2×1), with one H on each dimer atom (doped with P)", "sort": "cleavage of a back bond", "process": "chemical etching, by neutral molecules or atoms in a vacuum, with no ions, light or solvent", "equation": "(*Si)₂(*SiH)SiF + HF(g) → (*Si)(*SiH)SiF₂ + *SiH", "notation": "A star marks an atom that is bound to the rest of the solid, a dot a dangling bond, and (g) one molecule or atom in the gas.", "surface": "Si(100)-(2×1), with one H on each dimer atom. P took the place of one Si atom below the surface, two bonds from the reacting atom. The cell is neutral. On the reacting Si atom, F took the place of H.", "molecules": ["HF, hydrogen fluoride"], "series": [{"series": "A molecule breaks one of a surface atom's bonds (the etchant: HF; the surface: Si(100)-(2×1), with one H on each dimer atom; the site: 1; the bond: to *Si (a back bond); the atom's end groups: F; the atom's bonds to the solid: 3; the dopant: P)", "what_changes": "the proton's relay", "here": "none"}, {"series": "A molecule breaks one of a surface atom's bonds (the etchant: HF; the proton's relay: none; the surface: Si(100)-(2×1), with one H on each dimer atom; the site: 1; the atom's end groups: F; the atom's bonds to the solid: 3; the dopant: P; the kind of bond: one to the solid)", "what_changes": "the bond", "here": "to *Si (a back bond)"}, {"series": "A molecule breaks one of a surface atom's bonds (the etchant: HF; the proton's relay: none; the surface: Si(100)-(2×1), with one H on each dimer atom; the site: 1; the bond: to *Si (a back bond); the atom's end groups: F; the atom's bonds to the solid: 3)", "what_changes": "the dopant", "here": "P"}], "method": {"slab": "The slab was cut from the bulk crystal, with 7 atomic layers and an H-capped back. The lowest 2 layers and their H are held. For this record DFT relaxed all but the 32 held atoms of the slab's 80 (Si₅₅PH₂₃F), in a periodic cell of 10.87 by 10.87 Å at 90° (1.18 nm²) that is 25 Å high. The cell's sides and the held atoms' places were set beforehand, with our DFT code, another plane-wave PAW code.", "dft": "Plane-wave PAW DFT in VASP 6.6.1, with a cutoff of 500 eV, a 2×2 mesh of k-points shifted from Γ by 0.5 and 0.5 of a step, Gaussian smearing of 0.01 eV and a dipole correction. Each gas is one molecule in a box, at the same cutoff. The PAW datasets are VASP's F_GW_new, H_GW, P_h and Si, whose projectors are applied in real space on slabs. Structures were converged on r²SCAN+rVV10's own forces, to 0.03 eV/Å unless a doubt says otherwise, by our optimiser, in which a learned potential only chooses the next point. Each energy is then a single point from a fresh start, with its total moment held at a whole number. Where a closed shell on a slab had orbitals that polarise easily, or a narrow gap, a start with opposed moments was tried too, and a triplet if that won, if the gap was narrow or, in r²SCAN+rVV10, if one atom had filled and empty levels close together. A molecule with a small gap was tried at other total moments. Other methods began from r²SCAN+rVV10's moments, and on a slab kept an open shell's total. The lowest state is given, and that search can miss a lower one. The values in HSE06-D3(BJ), rev-vdW-DF2 and RPBE are such single points on r²SCAN+rVV10's structures, and not those methods' own minima or saddles. RPBE has no dispersion term, so can put a state that dispersion binds, as it does a large adsorbed molecule, far too high. Short launches in RPBE start each run, seed its spins, and print the charges of r²SCAN+rVV10's orbitals, which they then hold still. Their energies and forces, of which VASP can warn, aren't used. HSE06's exact exchange is on VASP's coarser grid (PRECFOCK = Fast), which by an estimate puts about 1% of such cases off by 0.02 to 0.05 eV, or over 10% of a small value.", "search": "Paths were searched with the potential PET-MAD (PET-MAD-S 1.6, learned from r²SCAN without spin), with D3(BJ) added. From 2 choices of reacting atoms it relaxed 99 poses with the bonds half made, tried to climb from 5 of them to saddles, and drove the bonds from 10 other starts, and found 14 paths, repeats included. 4 of the lowest paths were then tried in DFT. The record gives one that runs downhill from the gas if there is one, and otherwise the lowest, preferring those without side reactions. Each saddle has a negative curvature in DFT, and was followed down on both sides. A lower path, or another reaction altogether, may exist. Any barrier between the gas and the path's start wasn't searched for in DFT. Beside those counts, a second search from 22 new starts, with another learned potential, offered DFT two further paths. The path that is given came from it. The lowest product was also sought by a second search, from new starts.", "zero_point_terms": "They are harmonic, from the vibrations of 12 atoms at and around the reacting bonds, with all the others held. DFT's are from central differences of 0.03 Å, which soften the turning of an X–H, so that a free H₂'s or HF's reads up to about 200i cm⁻¹. "}, "known_errors": ["Where 17 saddles from the same search were set against experiments, mostly for small molecules on silicon and metals, r²SCAN+rVV10's energy from the gas was off by 0.38 eV on average (70% of their mean size), and too low in 16. Against seven measured activation energies of eliminations from silanes, halodisilanes and germanes in the gas, r²SCAN+rVV10 with zero-point terms was off by 0.18 eV on average (8%), and missed our mark on the changes between like reactions (0.28 eV off, or about 100% of their mean size). On those molecules ωB97M-V (7%) and CCSD(T) (5%) met our marks. The highest step of one atom's removal didn't predict the measured activation energies of eight whole etches of Si and SiO₂, and missed our mark. Three of those, all by halogens or their atoms, had a stage for which no path to a stable product was found, and the other five were off by 0.8 eV on average (about 80%). These checks, and any counts of repeated searches, are from calculations in our DFT code, another code. The quickest 26 of 28 steps that were searched afresh in both codes had the same sort of outcome, though in one a search found only a part of the path. Their r²SCAN+rVV10 barriers and other energies differed by a mean 0.018 eV (under 2%), and by at most 0.05 eV but for two reaction energies (0.13 and 0.28 eV), whose searches probably found different products. The other 2 weren't compared.", "In a random 44 steps with a whole barrier, a harder search from another seed moved that by a mean 0.04 eV (3%), and lowered no highest saddle by over 0.05 eV, but in two it found only a barrier 0.3 or 0.5 eV (5 or 48%) higher. Of eight with a partial or stray path, it lowered one by 1.05 eV (75% of those barriers' mean). Of 11 with no barrier, it gave a saddle in one. ", "Energies are electronic ones, extrapolated to no smearing, with no zero-point, thermal or entropy terms and no spin–orbit coupling. They hold for this slab and coverage, and the slab's size wasn't varied for this case.", "One dopant atom in so small a slab is very heavy doping (about 2% of its Si atoms), with no depletion layer. Where its carrier leaves the band for the reacting site, the k-mesh is coarse: in our DFT code a finer one lowered two such barriers on B-doped Si by 0.09 eV (6%). "], "doubts": ["This is the flat monohydride, whereas a wafer that was last cleaned in HF is rougher and richer in H.", "Some of these results are doubtful; see the notes after them."], "reacting_bonds": {"mechanism_searched": "The reacting Si atom gains F, and the Si atom from which it parts gains H.", "site_and_mechanism": "directly", "bonds_to_form": ["Si49–F81", "Si48–H82"], "bonds_to_break": ["F81–H82", "Si49–Si48"]}, "outcome": "One saddle was found on the path.", "values": [{"quantity": "barrier", "definition": "The energy of the saddle less that of the path's start.", "eV": {"r²SCAN+rVV10": 1.57, "HSE06-D3(BJ)": 1.76, "rev-vdW-DF2": 1.5, "RPBE": 1.62}, "agreement": "The slab's 3 methods with dispersion span 0.26 eV, or 17% of r²SCAN+rVV10's value.", "zero_point_term_to_add_eV": {"r²SCAN+rVV10": -0.16}}, {"quantity": "saddle's energy from the gas", "definition": "The energy of the saddle less that of the reactants apart. It's negative where the saddle lies below the gas's level.", "eV": {"r²SCAN+rVV10": 1.16, "HSE06-D3(BJ)": 1.42, "rev-vdW-DF2": 1.14, "RPBE": 1.56}, "agreement": "The slab's 3 methods with dispersion agree on the sign, and span 0.28 eV, or 24% of r²SCAN+rVV10's value. RPBE, without dispersion, has the same sign as r²SCAN+rVV10.", "zero_point_term_to_add_eV": {"r²SCAN+rVV10": -0.09}}, {"quantity": "reverse barrier", "definition": "The energy of the saddle less that of the path's end.", "eV": {"r²SCAN+rVV10": 1.87, "HSE06-D3(BJ)": 1.89, "rev-vdW-DF2": 1.7, "RPBE": 1.74}, "agreement": "The slab's 3 methods with dispersion span 0.19 eV, or 10% of r²SCAN+rVV10's value.", "zero_point_term_to_add_eV": {"r²SCAN+rVV10": -0.11}}, {"quantity": "adsorption energy", "definition": "The energy of the path's start less that of the reactants apart. It's negative where the gas binds, before it reacts. Only places near the reacting sites were searched.", "eV": {"r²SCAN+rVV10": -0.41, "HSE06-D3(BJ)": -0.34, "rev-vdW-DF2": -0.36, "RPBE": -0.05}, "agreement": "The slab's 3 methods with dispersion agree on the sign, and span 0.07 eV, or 17% of r²SCAN+rVV10's value. RPBE, without dispersion, has the same sign as r²SCAN+rVV10.", "zero_point_term_to_add_eV": {"r²SCAN+rVV10": 0.07}}, {"quantity": "reaction energy", "definition": "The energy of the path's end less that of the reactants apart. It's negative where the step releases energy. The product is the minimum in which this path ends, and may not be the lowest.", "eV": {"r²SCAN+rVV10": -0.7, "HSE06-D3(BJ)": -0.47, "rev-vdW-DF2": -0.56, "RPBE": -0.17}, "agreement": "The slab's 3 methods with dispersion agree on the sign, and span 0.23 eV, or 33% of r²SCAN+rVV10's value. RPBE, without dispersion, has the same sign as r²SCAN+rVV10.", "zero_point_term_to_add_eV": {"r²SCAN+rVV10": 0.02}}, {"quantity": "reaction energy to the lowest product found", "definition": "The same equation's energy, to the lowest product of a separate search over sites and conformers, which a learned potential proposed and DFT relaxed. No path to that product was calculated. This case's series take this value. Its route or site: directly. In it Si41 is bonded to H82, P37, Si50 and Si34; Si49 is bonded to F81, F80, Si52 and Si48; F81 is bonded to Si49; H82 is bonded to Si41.", "eV": {"r²SCAN+rVV10": -0.88, "HSE06-D3(BJ)": -0.65, "rev-vdW-DF2": -0.74, "RPBE": -0.36}, "agreement": "The slab's 3 methods with dispersion agree on the sign, and span 0.23 eV, or 26% of r²SCAN+rVV10's value. RPBE, without dispersion, has the same sign as r²SCAN+rVV10."}], "rate_constants": {"about": "log₁₀ of rates in s⁻¹ over one saddle at one site, by harmonic transition-state theory. Each takes its method's energies, and r²SCAN+rVV10's quantum vibrations of the atoms that the zero-point terms cover, with those under 50 cm⁻¹ raised to that. The spread is that of the methods with dispersion. It isn't the whole error, since tunnelling, other paths, anharmonic motion and the other atoms' entropy are left out. None is given where a barrier is too low for the theory, or from a molecule that the method binds by under 3kT. They haven't been checked against measurements, and aren't rates of growth or etching.", "tables": [{"of": "From the gas over the saddle. It's for a free site and an ideal gas at 1 Torr, and holds while adsorbed molecules mostly desorb again. None is given where they would mostly fill the site.", "rates": [{"celsius": 25, "log10_per_second": {"r²SCAN+rVV10": -14.8, "HSE06-D3(BJ)": -19.2, "rev-vdW-DF2": -14.4, "RPBE": -21.6}, "spread_in_decades": 4.8}, {"celsius": 250, "log10_per_second": {"r²SCAN+rVV10": -7.1, "HSE06-D3(BJ)": -9.5, "rev-vdW-DF2": -6.8, "RPBE": -10.9}, "spread_in_decades": 2.7}, {"celsius": 600, "log10_per_second": {"r²SCAN+rVV10": -2.8, "HSE06-D3(BJ)": -4.3, "rev-vdW-DF2": -2.7, "RPBE": -5.1}, "spread_in_decades": 1.6}]}, {"of": "From the path's start over the saddle. The molecule can desorb instead, so this doesn't rank gases by how readily they react.", "rates": [{"celsius": 25, "log10_per_second": {"r²SCAN+rVV10": -11.5, "HSE06-D3(BJ)": -14.6, "rev-vdW-DF2": -10.3, "RPBE": null}, "spread_in_decades": 4.3}, {"celsius": 250, "log10_per_second": {"r²SCAN+rVV10": -1.1, "HSE06-D3(BJ)": -2.9, "rev-vdW-DF2": -0.5, "RPBE": null}, "spread_in_decades": 2.4}, {"celsius": 600, "log10_per_second": {"r²SCAN+rVV10": 4.4, "HSE06-D3(BJ)": 3.3, "rev-vdW-DF2": 4.8, "RPBE": null}, "spread_in_decades": 1.5}]}, {"of": "Backwards from the path's end over the saddle.", "rates": [{"celsius": 25, "log10_per_second": {"r²SCAN+rVV10": -16.8, "HSE06-D3(BJ)": -17.2, "rev-vdW-DF2": -14.0, "RPBE": -14.6}, "spread_in_decades": 3.2}, {"celsius": 250, "log10_per_second": {"r²SCAN+rVV10": -3.8, "HSE06-D3(BJ)": -4.0, "rev-vdW-DF2": -2.2, "RPBE": -2.5}, "spread_in_decades": 1.8}, {"celsius": 600, "log10_per_second": {"r²SCAN+rVV10": 3.2, "HSE06-D3(BJ)": 3.0, "rev-vdW-DF2": 4.1, "RPBE": 3.9}, "spread_in_decades": 1.1}]}]}, "notes": ["HSE06-D3(BJ)'s values, and any that build on them, are less sure for the surface before the step, the path's start, the saddle and the path's end, where r²SCAN+rVV10's gap is under 0.3 eV, since exact exchange on so few k-points can open a false gap."], "states": {"about": "All of these are r²SCAN+rVV10's, unless a key names another method. An atom's number is its place in the cell, and a bonded neighbour is any atom within about 1.3 times the sum of the covalent radii, which at a saddle can be a mere contact. Energies count from the surface before the step, with any arriving gas far away. An imaginary wavenumber is from DFT's curvature along a direction that the optimiser's model gave, so its size is roughly a lower limit. Stiff vibrations are the harmonic ones above 1300 cm⁻¹, of the atoms around the reacting bonds alone. An atom's moment is that within its Voronoi cell. A slab's gap and edges are those of the whole thin slab at its k-points, surface states and underside included, so they aren't the material's own. Those points omit Γ, so they can overstate even the slab's gap, and serve only to compare states. Where a molecule has no bound empty level, its LUMO is a state of its box. The dipole is the whole cell's, and is positive where its positive end is on top. Bader's charges are left out where their basins were doubtful, and on a slab with covalent bonds between like atoms, where their signs can mislead. Hirshfeld's are on another scale, and are usually several times smaller. ", "in_order": [{"state": "the surface before the step", "is": "a minimum", "lengths_Å": {"Si49–Si48": 2.34}, "stiff_vibrations_per_cm": [2159, 2161], "bonded_neighbours_Å": {"Si48": "Si49 2.34, Si36 2.35, Si56 2.35, Si33 2.37", "Si49": "F80 1.62, Si48 2.34, Si41 2.35, Si52 2.39"}, "hirshfeld_charges_e": {"Si48": -0.01, "Si49": 0.17}, "moments_muB": {"cell": 1.0}, "gap_eV": {"r²SCAN+rVV10": 0.0, "HSE06-D3(BJ)": 0.0}, "dipole_e_Å": -0.06}, {"state": "the arriving gas", "is": "a molecule of HF", "lengths_Å": {"F81–H82": 0.92}, "stiff_vibrations_per_cm": [4055], "bonded_neighbours_Å": {"F81": "H82 0.92", "H82": "F81 0.92"}, "hirshfeld_charges_e": {"F81": -0.22, "H82": 0.22}, "homo_lumo_gap_eV": {"r²SCAN+rVV10": 9.72, "HSE06-D3(BJ)": 10.73}}, {"state": "the path's start", "is": "a minimum", "energy_eV": -0.41, "lengths_Å": {"Si49–F81": 3.47, "Si48–H82": 4.35, "F81–H82": 0.94, "Si49–Si48": 2.33}, "stiff_vibrations_per_cm": [2158, 2160, 3695], "bonded_neighbours_Å": {"Si48": "Si49 2.33, Si36 2.35, Si56 2.35, Si33 2.37", "Si49": "F80 1.65, Si48 2.33, Si41 2.35, Si52 2.38", "F81": "H82 0.94", "H82": "F81 0.94"}, "hirshfeld_charges_e": {"Si48": -0.01, "Si49": 0.16, "F81": -0.19, "H82": 0.15}, "moments_muB": {"cell": 1.0}, "gap_eV": {"r²SCAN+rVV10": 0.0, "HSE06-D3(BJ)": 0.0}, "dipole_e_Å": -0.02}, {"state": "the saddle", "is": "a saddle", "energy_eV": 1.16, "lengths_Å": {"Si49–F81": 2.0, "Si48–H82": 1.71, "F81–H82": 1.28, "Si49–Si48": 2.63}, "angles_deg": {"H82–F81–Si49": 62, "Si48–Si49–F81": 79, "F81–H82–Si48": 172, "Si49–Si48–H82": 43}, "imaginary_wavenumber_per_cm": 887, "stiff_vibrations_per_cm": [2157, 2165], "bonded_neighbours_Å": {"Si48": "H82 1.71, Si56 2.34, Si36 2.35, Si33 2.39, Si49 2.63", "Si49": "F80 1.61, F81 2.00, H82 1.80, Si41 2.33, Si52 2.44, Si48 2.63", "F81": "Si49 2.00", "H82": "Si48 1.71, Si49 1.80"}, "hirshfeld_charges_e": {"Si48": 0.01, "Si49": 0.24, "F81": -0.18, "H82": 0.02}, "moments_muB": {"cell": 1.0}, "gap_eV": {"r²SCAN+rVV10": 0.0, "HSE06-D3(BJ)": 0.0}, "dipole_e_Å": -0.16}, {"state": "the path's end", "is": "a minimum", "energy_eV": -0.7, "lengths_Å": {"Si49–F81": 1.6, "Si48–H82": 1.49, "F81–H82": 2.23, "Si49–Si48": 3.49}, "stiff_vibrations_per_cm": [2134, 2156, 2170], "bonded_neighbours_Å": {"Si48": "H82 1.49, Si36 2.32, Si56 2.34, Si33 2.34", "Si49": "F81 1.60, F80 1.62, Si52 2.37, Si41 2.42", "F81": "Si49 1.60", "H82": "Si48 1.49"}, "hirshfeld_charges_e": {"Si48": 0.05, "Si49": 0.33, "F81": -0.19, "H82": -0.09}, "moments_muB": {"cell": 1.0}, "gap_eV": {"r²SCAN+rVV10": 0.0, "HSE06-D3(BJ)": 0.03}, "dipole_e_Å": -0.12}]}, "structures": {"about": "Positions in Å of the reacting groups and the atoms that hold them, with the vacuum along +z. The minima and saddles are r²SCAN+rVV10's. The slab is periodic in its plane, so two bonded atoms may be printed a cell apart.", "the path's start": "Si33 -0.01 5.44 12.45; Si36 2.73 2.72 12.23; Si41 4.18 6.71 13.60; Si48 1.41 3.99 13.69; Si49 3.26 4.89 14.78; Si52 4.95 3.21 14.83; Si56 0.50 2.20 14.92; F80 2.92 5.44 16.30; F81 2.69 8.02 16.18; H82 2.74 7.11 16.41", "the saddle": "Si33 -0.03 5.42 12.44; Si36 2.76 2.73 12.24; Si41 4.22 6.72 13.57; Si48 1.37 3.94 13.69; Si49 3.34 5.10 14.99; Si52 4.90 3.22 14.83; Si56 0.49 2.16 14.93; F80 3.55 5.23 16.58; F81 1.86 6.39 15.32; H82 1.58 5.31 14.69", "the path's end": "Si33 -0.06 5.44 12.39; Si36 2.73 2.71 12.19; Si41 4.23 6.72 13.75; Si48 1.32 3.95 13.56; Si49 3.97 5.09 15.52; Si52 5.08 3.10 14.89; Si56 0.51 2.23 14.92; F80 5.02 5.59 16.64; F81 2.64 5.09 16.41; H82 2.27 4.89 14.22"}, "notes_on_the_results": {"doubts": ["In the surface before the step, the path's start, the saddle and the path's end the slab has no gap over its k-points, as where a carrier spreads through it, so its total moment is only the one that was imposed. "]}, "run_times": ["r²SCAN+rVV10 relaxation in VASP, with the learned potential PET-MAD choosing the steps (80 atoms): 968 s on 16 vCPUs (AMD EPYC).", "r²SCAN+rVV10 single point in VASP, after a rough start in RPBE, 12 runs (80 to 82 atoms): 369 to 590 s each on 32 vCPUs (AMD EPYC, Intel Xeon).", "search for the step's paths with the learned potential PET-MAD and D3(BJ) (82 atoms): 1,202 s on 16 vCPUs (AMD EPYC).", "starts for a second search with the learned potential PET-MAD and D3(BJ) (82 atoms): 280 s on 8 vCPUs (AMD EPYC).", "searches for saddles and their ends with a learned potential, and not DFT (82 atoms): 27 s on one shared H100.", "single points on a second search's paths with the learned potential PET-MAD and D3(BJ) (82 atoms): 39 s on 4 vCPUs (AMD EPYC).", "r²SCAN+rVV10 relaxation in VASP, with the learned potential PET-MAD choosing the steps, 8 runs (80 to 82 atoms): 391 to 924 s each on 32 vCPUs (AMD EPYC, Intel Xeon).", "r²SCAN+rVV10 relaxation of a molecule in VASP, with the learned potential PET-MAD choosing the steps (2 atoms): 112 s on 8 vCPUs (AMD EPYC).", "r²SCAN+rVV10 single point of a molecule in VASP, after a rough start in RPBE (2 atoms): 94 s on 8 vCPUs (AMD EPYC).", "r²SCAN+rVV10 search for saddles and their ends in VASP, with the learned potential PET-MAD choosing the steps (82 atoms): 16,644 s on 32 vCPUs (AMD EPYC).", "search for the lowest product with the learned potential PET-MAD and D3(BJ) (82 atoms): 195 s on 16 vCPUs (AMD EPYC).", "first guesses at the step's saddles with the learned potential PET-MAD and D3(BJ) (82 atoms): 236 s on 16 vCPUs (AMD EPYC).", "relaxations with a learned potential, and not DFT (82 atoms): 28 s on one shared H100.", "checks of the proposed structures with the learned potential PET-MAD and D3(BJ) (82 atoms): 14 s on 8 vCPUs (Intel Xeon).", "rev-vdW-DF2 single point in VASP, after a rough start in RPBE, 5 runs (80 to 82 atoms): 406 to 491 s each on 16 vCPUs (AMD EPYC, Intel Xeon).", "RPBE single point in VASP, after a rough start in RPBE, 5 runs (80 to 82 atoms): 271 to 393 s each on 16 vCPUs (AMD EPYC, Intel Xeon).", "HSE06-D3(BJ) single point in VASP, after a rough start in RPBE, 5 runs (80 to 82 atoms): 1,009 to 1,476 s each on 32 vCPUs (AMD EPYC).", "rev-vdW-DF2 single point of a molecule in VASP, after a rough start in RPBE (2 atoms): 34 s on 8 vCPUs (AMD EPYC).", "RPBE single point of a molecule in VASP, after a rough start in RPBE (2 atoms): 20 s on 8 vCPUs (AMD EPYC).", "HSE06-D3(BJ) single point of a molecule in VASP, after a rough start in RPBE (2 atoms): 30 s on 8 vCPUs (AMD EPYC).", "r²SCAN+rVV10 force constants by finite differences in VASP, 4 runs (80 to 82 atoms): 5,879 to 11,021 s each on 32 vCPUs (AMD EPYC, Intel Xeon).", "r²SCAN+rVV10 force constants by finite differences in VASP (2 atoms): 263 s on 8 vCPUs (AMD EPYC)."]}